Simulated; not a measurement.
{"formula": "Ce2NpTaN6", "space_group": "P2_1/c", "property": "Bader charges", "method": {"name": "r²SCAN, with Bader's analysis of the density", "program": "our DFT code", "known_error": "In our tests on over 100 crystals, our DFT code's and VASP's mean charges of an element differed by 0.01 e in the median, and by about 0.3 e at most, in perchlorates, where our DFT code's match a calculation with all the electrons."}, "notes": ["A Bader charge is not an oxidation state: in a salt it's usually smaller, and in an alloy it also counts how the atoms share the space.", "Our own script averages the atoms' charges, and gives any maximum of the density on a bond between two like atoms of a non-metal or metalloid to those atoms.", "Electrons between the atoms, as in an electride, count as an atom's unless the density has a maximum there.", "The values leave out spin–orbit coupling.", "The remaining notes are on the crystal's structure and ground state.", "r²SCAN leaves the 4f electron of trivalent Ce at the Fermi level, which can make an insulator a metal. A partly filled 4f shell has several states in r²SCAN, and a calculation can end in one that is up to 0.1 eV per atom above the lowest.", "A partly filled 5f shell has several states in r²SCAN, and a calculation can end in one that is up to 0.1 eV per atom above the lowest, with another gap and another ranking of the magnetic orders. In our tests, r²SCAN's volumes for metals with moments on uranium, plutonium or americium ran from 6% too small to 15% too large.", "The ground state's moments on neptunium are the spins alone, without the orbital moments that spin–orbit coupling brings. The real moments on neptunium, and their order, may be quite different, and in many such metals they vanish.", "DFT can miss strong correlation in the 5f bands of neptunium, so the real states at the Fermi level may be quite different.", "r²SCAN can give a metal moments that are too large, or that the real one lacks, and can choose the wrong order."], "structure": {"cell": {"a": 5.724, "b": 5.791, "c": 9.953, "beta": 125.04}, "sites": [["Ce", "4e", 0.2581, 0.0429, 0.7495], ["Np", "2a", 0, 0, 0], ["Ta", "2d", 0.5, 0, 0.5], ["N", "4e", 0.1509, 0.0296, 0.255], ["N", "4e", 0.2645, 0.6996, 0.0553], ["N", "4e", 0.3526, 0.2032, 0.0535]], "relaxed_in": "r²SCAN", "starting_structure": "a calculated one from the Alexandria database"}, "values": {"mean_charges_e": {"Ce": 2.05, "Np": 2.34, "Ta": 2.63, "N": -1.51}, "mean_basin_volumes_Å3": {"Ce": 16.8, "Np": 14.1, "Ta": 9.8, "N": 12.9}}, "ground_state": {"method": "r²SCAN", "program": "our DFT code", "energy_above_hull_meV_per_atom": 32, "magnetic_order": "ferromagnetic"}, "run_times": {"this_property": ["Our DFT code, r²SCAN single point with Bader charges (20 atoms, 336 k-points, spin-polarised): 5.2 min on 16 vCPUs (Intel Xeon)."]}}